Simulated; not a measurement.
{"formula": "BiMgNi2O6", "space_group": "R3", "property": "Bader charges", "method": {"name": "r²SCAN+U (U = 2.4 eV on Ni), with Bader's analysis of the density", "program": "our DFT code", "known_error": "In our tests on over 100 crystals, our DFT code's and VASP's mean charges of an element differed by 0.01 e in the median, and by about 0.3 e at most, in perchlorates, where our DFT code's match a calculation with all the electrons."}, "notes": ["A Bader charge is not an oxidation state: in a salt it's usually smaller, and in an alloy it also counts how the atoms share the space.", "Our own script averages the atoms' charges, and gives any maximum of the density on a bond between two like atoms of a non-metal or metalloid to those atoms.", "Electrons between the atoms, as in an electride, count as an atom's unless the density has a maximum there.", "The values leave out spin–orbit coupling.", "The remaining notes are on the crystal's structure and ground state.", "r²SCAN+U can choose the wrong magnetic order, or give one to a crystal that really has none."], "caution": "The crystal's structure or ground state is in some doubt; see the notes after the results.", "structure": {"cell": {"a": 5.181, "c": 13.877}, "sites": [["Bi", "3a", 0, 0, 0], ["Mg", "3a", 0, 0, 0.4981], ["Ni", "3a", 0, 0, 0.2035], ["Ni", "3a", 0, 0, 0.7044], ["O", "9b", 0.0428, 0.6879, 0.7743], ["O", "9b", 0.0483, 0.3585, 0.2738]], "relaxed_in": "r²SCAN+U (U = 2.4 eV on Ni)", "starting_structure": "a calculated one from the Alexandria database"}, "values": {"mean_charges_e": {"Bi": 2.54, "Mg": 1.76, "Ni": 1.39, "O": -1.18}, "mean_basin_volumes_Å3": {"Bi": 12.8, "Mg": 4.8, "Ni": 8.2, "O": 12.2}}, "ground_state": {"method": "r²SCAN+U", "program": "our DFT code", "energy_above_hull_meV_per_atom": 31, "magnetic_order": "ferromagnetic"}, "notes_on_the_results": {"notes": ["The remaining notes are on the crystal's structure and ground state.", "The gap depends on the magnetic order: on the k-points of the final runs in r²SCAN+U, an order with opposed spins at +6.6 meV per Ni has a gap of about 0.4 eV, where the given order has none.", "The Ni ions lie on a symmetry axis and, by a rough count from the net moment, may have their d level partly filled, and no run started from a Jahn–Teller distortion that alternates from ion to ion. So r²SCAN+U could have missed a gap that needs such a distortion, or an order of the orbitals or charges.", "The crystal comes out as a metal with its U, which suits insulators: a U favours moments, and an order of charges or orbitals that would open a gap can be missed."]}, "run_times": {"this_property": ["Our DFT code, r²SCAN+U single point with Bader charges (10 atoms, 1,024 k-points, spin-polarised): 32 s on 16 vCPUs (AMD EPYC)."]}}